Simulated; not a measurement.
{"formula": "Tl2AuBr5", "space_group": "C2/m", "property": "relaxed structure and formation energy", "method": {"name": "r²SCAN+rVV10", "program": "our DFT code"}, "notes": ["The values with spin–orbit coupling rest on a further run, with no atom moved. All the others leave it out. In our tests on six compounds, our DFT code and VASP differed by 0.01 eV per atom on average in the coupling's effect on the formation energy.", "The hull is built from a list of measured and predicted phases of these elements, in the same method. Most of those were relaxed by a learned potential and then loosely by DFT, which in a few left the potential's cell as it was.", "In our tests the cohesive energies of 22 transition metals missed by 0.4 eV per atom on average, and a compound carries its elements' errors in proportion.", "Without spin–orbit coupling, which lowers free atoms of Tl, Pb, Bi and Po, the cohesive energy is too high.", "A label such as Br1 counts that element's sites, in the structure's order.", "The formation energy is relative to hcp Tl, fcc Au and solid Br₂.", "Our list of phases has no other structure of this formula, so none was compared."], "caution": "Some of these results are doubtful; see the notes after them.", "structure": {"cell": {"a": 9.498, "b": 9.207, "c": 7.265, "beta": 128.47}, "sites": [["Tl", "4i", 0.2938, 0, 0.7112], ["Au", "2a", 0, 0, 0], ["Br", "2d", 0, 0.5, 0.5], ["Br", "8j", 0.0047, 0.19, 0.7651]], "relaxed_in": "r²SCAN+rVV10", "before_relaxation": {"source": "a calculated one from the Alexandria database", "space_group": "C2/m", "cell": {"a": 10.024, "b": 8.933, "c": 7.761, "beta": 122.14}, "sites": [["Tl", "4i", 0.2614, 0, 0.6494], ["Au", "2a", 0, 0, 0], ["Br", "2d", 0, 0.5, 0.5], ["Br", "8j", 0.0064, 0.1978, 0.7767]]}}, "values": {"formation_energy_eV_per_atom": -0.581, "energy_above_hull_meV_per_atom": 20, "cohesive_energy_eV_per_atom": 2.57, "band_gap_eV": 0.94, "gap_is_direct": false, "least_direct_gap_eV": 1.1, "density_g_per_cm3": 6.71, "volume_Å3_per_atom": 31.09, "magnetic_order": "none", "formation_energy_with_spin_orbit_eV_per_atom": -0.54, "band_gap_with_spin_orbit_eV": 0.89, "least_direct_gap_with_spin_orbit_eV": 1.07, "dimensions_of_bonding": 3, "is_polar": false, "nearest_neighbours_Å": {"Au–Br": 2.46, "Tl–Br": 3.15}, "neighbours": {"Tl": "7 Br at 3.15 to 3.48 Å and 1 Tl at 3.54 Å [2 more Br at 4.15 Å]", "Au": "4 Br at 2.46 Å [AuBr₄ square]", "Br1": "2 Tl at 3.15 Å (180° apart)", "Br2": "1 Au at 2.46 Å and 3 Tl (1 at 3.30, 1 at 3.37 and 1 at 3.48 Å)"}, "lowest_mixture_of_other_formulas": [{"formula": "TlAuBr4", "space_group": "C2/c", "share_of_atoms": 0.375, "formation_energy_eV_per_atom": -0.481, "structure_is_by_analogy": true}, {"formula": "Tl2Br3", "space_group": "C2/c", "share_of_atoms": 0.312, "formation_energy_eV_per_atom": -0.826, "structure_is_from": "the Materials Project"}, {"formula": "TlAuBr3", "space_group": "P2_1/c", "share_of_atoms": 0.312, "formation_energy_eV_per_atom": -0.519, "structure_is_by_analogy": true}], "energy_above_that_mixture_meV_per_atom": 20}, "notes_on_the_results": {"notes": ["DFT reaches this structure both by itself and after a learned potential has taken the relaxation's first steps. No distortion of lower symmetry was looked for, except any that an order of spins or orbitals brings, so the crystal may be unstable against one.", "Through its 7 Br, Tl shares a face with 1 Tl, edges with 2 Tl and 2 Au, and corners with 5 Tl and 2 Au. Through its 4 Br, Au shares edges with 4 Tl, and corners with 4 Tl.", "No moments survive from a start with parallel spins.", "The band gap is indirect, from a point near k = (0.7, 0, 0.05) to the zone-boundary point k = (0.5, 0.5, −0.5). The least direct gap lies at the zone-boundary point k = (0.5, 0.5, −0.5). Here k is in the reciprocal axes of the conventional cell.", "In our tests on compounds of Rh, Ir, Pd, Pt or Au with oxygen or a halogen, so narrow a gap in r²SCAN+rVV10 was typically 45 to 65% narrower than HSE06's, which may itself be too wide."], "on_the_method": {"known_error": "On compounds with a large volume per atom in our tests, it missed measured formation enthalpies by 0.06 eV per atom and volumes by 1.7% on average. Its competing phases and elements may have used any of our builds. Put on one zero, their energies agreed within 0.13 meV per atom in nine of ten, but about one magnetic run in fifty ended in another state."}}, "run_times": {"relaxation_and_ground_state": ["The learned potential PET-MAD, first guess at the structure, which DFT may not use (8 atoms): 12 s on 4 vCPUs (AMD EPYC).", "Our DFT code, r²SCAN+rVV10 single point, 3 runs (8 atoms): from 5 s (3×3×3 k-mesh) to 17 s (32 k-points, spin-polarised) on 4 vCPUs (Intel Xeon), summing to 38 s.", "Our DFT code, r²SCAN+rVV10 relaxation, 3 runs (8 atoms): from 11 s (3×3×3 k-mesh, 5 steps) to 20 s (32 k-points, 7 steps) on 4 vCPUs (Intel Xeon), summing to 47 s.", "Our DFT code, r²SCAN+rVV10 relaxation (8 atoms, 150 k-points, 4 steps): 14 s on 16 vCPUs (Intel Xeon).", "Our DFT code, r²SCAN+rVV10 single point with band energies, 2 runs (8 atoms, 36 k-points): 10 s (bands at 73 k-points) and 11 s (bands at 108 k-points) on 16 vCPUs (Intel Xeon).", "Our DFT code, r²SCAN+rVV10 single point with band energies, 2 runs (8 atoms, 36 k-points): 9 s (bands at 15 k-points) and 15 s (bands at 45 k-points) on 4 vCPUs (Intel Xeon).", "Our DFT code, r²SCAN+rVV10+SOC single point with band energies (8 atoms, 3×3×3 k-mesh, bands at 12 k-points): 9 s on 16 vCPUs (Intel Xeon).", "Together these used 20 vCPU-minutes."]}}